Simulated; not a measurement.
{"formula": "SrRh2Zn2", "space_group": "I4/mmm", "property": "relaxed structure and formation energy", "method": {"name": "r²SCAN", "program": "dft", "known_error": "On alloys and other crystals with few anions or none in our tests, it missed measured formation enthalpies by 0.05 eV per atom and volumes by 1.5% on average. Its competing phases and elements may have used any of our builds. Put on one zero, their energies agreed within 0.13 meV per atom in nine of ten, but about one magnetic run in fifty ended in another state."}, "notes": ["A learned potential took the relaxation's first steps, and DFT finished it. No distortion of lower symmetry was looked for, except any that an order of spins or orbitals brings, so the crystal may be unstable against one.", "In our tests the cohesive energies of 22 transition metals missed by 0.4 eV per atom on average, and a compound carries its elements' errors in proportion.", "The states at the Fermi level are averaged over about 0.1 eV.", "A label such as Rh1 counts that element's sites, in the structure's order.", "The formation energy is relative to fcc Sr (ferromagnetic in r²SCAN, unlike the real metal; the moments lower that metal by about 8 meV per Sr atom), fcc Rh and hcp Zn.", "Our list of phases has no other structure of this formula, so none was compared."], "structure": {"cell": {"a": 4.266, "c": 20.759}, "sites": [["Sr", "4e", 0, 0, 0.1314], ["Rh", "4d", 0, 0.5, 0.25], ["Rh", "4e", 0, 0, 0.4341], ["Zn", "4c", 0, 0.5, 0], ["Zn", "4e", 0, 0, 0.3124]], "relaxed_in": "r²SCAN", "before_relaxation": {"source": "a calculated one from the Alexandria database", "space_group": "I4/mmm", "cell": {"a": 4.305, "c": 21.059}, "sites": [["Sr", "4e", 0, 0, 0.1314], ["Rh", "4d", 0, 0.5, 0.25], ["Rh", "4e", 0, 0, 0.434], ["Zn", "4c", 0, 0.5, 0], ["Zn", "4e", 0, 0, 0.3134]]}}, "values": {"formation_energy_eV_per_atom": -0.37, "energy_above_hull_meV_per_atom": 70, "cohesive_energy_eV_per_atom": 3.49, "band_gap_eV": 0.0, "states_at_fermi_level_per_eV_per_atom": 0.54, "unenhanced_sommerfeld_coefficient_mJ_per_K2_per_mol_of_atoms": 1.26, "density_g_per_cm3": 7.46, "volume_Å3_per_atom": 18.89, "magnetic_order": "none", "dimensions_of_bonding": 3, "is_polar": false, "nearest_neighbours_Å": {"Rh–Zn": 2.5, "Sr–Zn": 3.23}, "neighbours": {"Sr": "8 Zn (4 at 3.23 and 4 at 3.46 Å) and 8 Rh (4 at 3.26 and 4 at 3.31 Å)", "Rh1": "4 Zn at 2.50 Å, 4 Rh at 3.02 Å and 4 Sr at 3.26 Å [distorted cuboctahedron]", "Rh2": "5 Zn at 2.53 Å, 1 Rh at 2.74 Å and 4 Sr at 3.31 Å", "Zn1": "4 Rh at 2.53 Å, 4 Zn at 3.02 Å and 4 Sr at 3.46 Å", "Zn2": "5 Rh (4 at 2.50 and 1 at 2.53 Å) and 4 Sr at 3.23 Å"}, "lowest_mixture_of_other_formulas": [{"formula": "Sr3Rh4Zn4", "space_group": "I-43m", "share_of_atoms": 0.733, "formation_energy_eV_per_atom": -0.441, "structure_is_from": "OQMD"}, {"formula": "RhZn", "space_group": "Pm-3m", "share_of_atoms": 0.267, "formation_energy_eV_per_atom": -0.436, "structure_is_from": "the Materials Project"}], "energy_above_that_mixture_meV_per_atom": 70}, "notes_on_the_results": {"notes": ["The hull is built from a list of measured and predicted phases of these elements, in the same method. Most of those were relaxed by a learned potential and then loosely by DFT, which in a few left the potential's cell as it was. Where a further search of such a phase's structure and magnetic order ended lower and lowers the hull, that result counts.", "No lower state came from starting with parallel or opposed spins."]}, "run_times": {"relaxation_and_ground_state": ["The learned potential PET-MAD, first guess at the structure, which DFT may not use (10 atoms): 7 s on 4 vCPUs (AMD EPYC).", "r²SCAN single point, 8 runs (10 atoms): from 9 s (243 k-points, light settings) to 23 s (243 k-points, spin-polarised, light settings) on 4 vCPUs (Intel Xeon), summing to 2.2 min.", "r²SCAN single point, 3 runs (20 atoms, 100 k-points, spin-polarised, light settings): 20 to 31 s each on 16 vCPUs (Intel Xeon), summing to 80 s.", "r²SCAN relaxation (10 atoms, 243 k-points, 5 steps): 12 s on 16 vCPUs (Intel Xeon).", "r²SCAN single point with band energies (10 atoms, 243 k-points, bands at 119 k-points): 22 s on 16 vCPUs (Intel Xeon).", "Together these used 40 vCPU-minutes."]}}